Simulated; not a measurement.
{"formula": "SrCaMgSbAs", "space_group": "Cmc2_1", "property": "band gap", "method": {"name": "HSE06, without phonons or spin–orbit coupling, but for the values that name the coupling", "program": "dft", "known_error": "In our tests on 150 semiconductors to which it gave 1 to 4 eV, HSE06 missed the measured gap by 0.3 eV on average, and was up to about 1 eV too narrow in ionic ones."}, "notes": ["The change that spin–orbit coupling makes to the gap is from HSE06 made self-consistent with it.", "In our tests on 16 gaps under 4 eV, HSE06 with the coupling was 0.2 eV narrower than measured on average, and it can be 1 eV narrower in an ionic crystal.", "Coordinates of k are in the reciprocal axes of the conventional cell."], "values": {"band_gap_eV": 1.56, "gap_type": "indirect", "valence_top_at": "Γ", "conduction_bottom_at": "zone-boundary point k = (0, 1, 0)", "least_direct_gap_eV": 1.67, "least_direct_gap_at": "zone-boundary point k = (0, 1, 0)", "band_gap_with_spin_orbit_eV": 1.41, "least_direct_gap_with_spin_orbit_eV": 1.55}, "structure": {"cell": {"a": 4.494, "b": 17.094, "c": 7.605}, "sites": [["Sr", "4a", 0, 0.2106, 0], ["Ca", "4a", 0, 0.0344, 0.3557], ["Mg", "4a", 0, 0.4036, 0.1879], ["Sb", "4a", 0, 0.4348, 0.5639], ["As", "4a", 0, 0.1676, 0.5975]], "relaxed_in": "r²SCAN+rVV10", "starting_structure": "a calculated one from the Open Quantum Materials Database"}, "ground_state": {"method": "r²SCAN+rVV10", "program": "dft", "energy_above_hull_meV_per_atom": 0, "band_gap_eV": 1.31, "band_gap_with_spin_orbit_eV": 1.17, "magnetic_order": "none"}, "run_times": {"this_property": ["HSE06 single point with band energies, 2 runs (10 atoms, bands at 1 k-point): 27 s (36 k-points) and 36 s (48 k-points) on 16 vCPUs (AMD EPYC).", "HSE06+SOC single point with band energies (10 atoms, 36 k-points, bands at 1 k-point): 2.9 min on 32 vCPUs (AMD EPYC).", "Together these used 1.8 vCPU-hours."]}}